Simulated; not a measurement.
{"formula": "TiTeSe", "space_group": "P2_1/m", "property": "orbital make-up of the electronic states", "method": {"name": "r²SCAN+rVV10, with Löwdin's projections of the states", "program": "our DFT code", "known_error": "In our tests on 61 crystals, our DFT code and VASP agreed within 0.05 eV on a centre and 1 point on a share nine times in ten, but another choice of orbitals often changes a share by 10 to 60% of itself, and typically moves a centre by 0.1 eV, or by 0.3 for an early metal's d and 0.7 for a metal's p."}, "notes": ["Our DFT code projects the states on free atoms' orbitals, made orthogonal by Löwdin's method, and our own script averages over energy, so counts and shares are approximate.", "A shell's centre is the mean energy of the middle 80% of its filled states, over all its element's atoms, and its marks are the means around their 10% and 90% points. Its count includes its share of the bonds, so a formally empty shell has one too.", "Energies are from the Fermi level, and states are counted down to −17 eV. A shell may have gaps between its marks, so its centre is a mean and needn't be a level. Weight in a distant band can pull a mark far out, and the centre too.", "Densities of states are of both spins, and are converged to about 5%, except beside narrow peaks and in dips. Those at the Fermi level are averaged over about 0.1 eV, so beside a steep edge they take in its tail.", "The rest of the states lies in shells that aren't named, such as most elements' outer s, or in no orbital, as between the atoms. Most metals' empty p shells aren't projected on, so their neighbours' counts and shares take in part of that weight.", "These states are calculated without spin–orbit coupling, which would split Se 4p and Te 5p."], "structure": {"cell": {"a": 6.356, "b": 3.648, "c": 6.516, "beta": 92.14}, "sites": [["Ti", "2e", 0.2357, 0.25, 0.0055], ["Te", "2e", 0.5921, 0.25, 0.2635], ["Se", "2e", 0.9071, 0.25, 0.7685]], "relaxed_in": "r²SCAN+rVV10", "starting_structure": "a calculated one from the Open Quantum Materials Database"}, "values": {"filled_shells": {"Ti 3d": {"electrons_per_atom": 2.7, "centre_eV": -2.7, "lower_mark_eV": null, "upper_mark_eV": -0.9}, "Te 5s": {"electrons_per_atom": 1.8, "centre_eV": -11.11, "lower_mark_eV": -11.7, "upper_mark_eV": -8.3}, "Te 5p": {"electrons_per_atom": 4.3, "centre_eV": -2.64, "lower_mark_eV": -4.7, "upper_mark_eV": -1.0}, "Se 4p": {"electrons_per_atom": 4.5, "centre_eV": -3.32, "lower_mark_eV": -4.8, "upper_mark_eV": -1.5}}, "states_at_the_fermi_level_per_eV_per_atom": 0.28, "mean_states_per_eV_per_atom_in_ranges_from_the_fermi_level": {"−1.5 to 0 eV": 0.44, "−0.3 to 0 eV": 0.2, "0 to 0.3 eV": 0.47, "0 to 1.5 eV": 1.03}, "shares_at_the_fermi_level_percent": {"Ti 3d": 72, "Te 5p": 14, "Se 4p": 9, "Te 5s": 1, "the rest": 4}, "states_at_the_fermi_level_per_eV_per_atom_of_its_element": {"Ti 3d": 0.59, "Te 5s": 0.005, "Te 5p": 0.12, "Se 4p": 0.078}}, "ground_state": {"method": "r²SCAN+rVV10", "program": "our DFT code", "energy_above_hull_meV_per_atom": 12, "magnetic_order": "none"}, "notes_on_the_results": {"notes": ["Part of Ti 3d lies far down, among the s bands, which pull its lower mark down to −6.4 eV, so that isn't given as a value.", "Within 1.5 eV of the Fermi level the density of states, per eV and atom and averaged over about 0.1 eV, is highest (2.48) at +1.30 eV. Within 1.5 eV of the Fermi level it is lowest (0.20) at −0.15 eV.", "The remaining notes are on the crystal's structure and ground state.", "The crystal lies 12 meV per atom above another structure of this formula, one from the Materials Project in space group P3m1."]}, "run_times": {"this_property": ["Our DFT code, r²SCAN+rVV10 single point with density of states (6 atoms, 360 k-points, 1,980-point k-mesh for the density of states): 21 s on 16 vCPUs (AMD EPYC)."]}}